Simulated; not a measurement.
{"formula": "Rb3Sc3HfS8", "space_group": "R-3m", "property": "electric field gradients and quadrupole couplings", "method": {"name": "r²SCAN+rVV10", "program": "dft", "known_error": "In our tests on 74 crystals, 83 quadrupole couplings of various elements lay typically 10% from the measured ones, and within 25% four times in five, though small ones can be far off."}, "notes": ["The gradients are for atoms at rest. Vzz is the tensor's principal value of largest size. A coupling is the size of eQVzz/h, for the isotope's tabulated quadrupole moment Q (Stone, IAEA, INDC(NDS)-0833, 2021). A site's number counts its element's sites in the structure's order.", "Spin–orbit coupling is left out, which can move the gradients at and beside Hf. In our tests it moved some heavy elements' by next to nothing, and Bi's in Bi₂Se₃ by over half.", "The remaining notes are on the crystal's structure and ground state.", "The gap in r²SCAN+rVV10 is typically 20 to 30% too narrow, by our tests."], "values": {"sites": {"Rb": {"Vzz_1e21_V_per_m2": -8.38, "asymmetry": 0.54, "isotope": "87Rb", "quadrupole_coupling_size_MHz": 27.0, "highest_NQR_line_MHz": 14.2}, "Sc": {"Vzz_1e21_V_per_m2": -0.55, "asymmetry": 0.63, "Vzz_axis": "towards a neighbouring S", "isotope": "45Sc", "quadrupole_coupling_size_MHz": 2.91, "highest_NQR_line_MHz": 0.598}, "Hf": {"Vzz_1e21_V_per_m2": 2.59, "asymmetry": 0.0, "isotope": "177Hf", "quadrupole_coupling_size_MHz": 211, "highest_NQR_line_MHz": 45.3}, "S1": {"Vzz_1e21_V_per_m2": 0.035, "asymmetry": 0.0, "isotope": "33S", "quadrupole_coupling_size_MHz": 0.058, "highest_NQR_line_MHz": 0.029}, "S2": {"Vzz_1e21_V_per_m2": 0.83, "asymmetry": 0.35, "isotope": "33S", "quadrupole_coupling_size_MHz": 1.39, "highest_NQR_line_MHz": 0.709}}}, "structure": {"cell": {"a": 7.517, "c": 23.106}, "sites": [["Rb", "9d", 0.5, 0, 0.5], ["Sc", "9e", 0.5, 0, 0], ["Hf", "3a", 0, 0, 0], ["S", "6c", 0, 0, 0.2725], ["S", "18h", 0.1646, 0.8354, 0.061]], "relaxed_in": "r²SCAN+rVV10", "starting_structure": "a calculated one from the Alexandria database"}, "ground_state": {"method": "r²SCAN+rVV10", "program": "dft", "energy_above_hull_meV_per_atom": 2, "magnetic_order": "none"}, "run_times": {"this_property": ["r²SCAN+rVV10 single point with electric field gradients (15 atoms, 100 k-points): 37 s on 4 vCPUs (Intel Xeon)."]}}